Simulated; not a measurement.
{"material": "WB₂ on Ge(110)", "family": "metallic compounds on silicon and germanium", "design": {"semiconductor": "Ge", "face": "(110)", "contact": "WB2"}, "name": "WB₂ on Ge(110)", "semiconductor": "Ge", "semiconductor_face": "(110)", "contact": "WB2", "contact_structure": "relaxed from COD 1510852", "contact_space_group": "P6_3/mmc", "spin": "none, so any magnetic order is left out", "terminating_element": null, "segregated_element": null, "method": "Periodic cells of alternating semiconductor and contact, each with two interfaces and its own orientation of the contact, which takes the strain. The learned potential PET-MAD chose each cell's endings and arrangement. Our DFT code then relaxed all but the semiconductor's middle in r²SCAN (PAW, 480 eV). A barrier joins r²SCAN's Fermi level to the bulk's HSE06 band edges through the electrostatic potential in that middle, with spin–orbit coupling in the valence edge. It and the interface energy are means of the cell's two interfaces. The interface energy is against the bulk semiconductor and the strained contact, whose strain energy is the learned potential's, at the chemical potentials given, and against the pure element for any added atoms. A relaxation has settled once its forces are under 0.12 eV/Å and the next step promises under 0.03 eV, or once they are under 0.35 eV/Å and two steps have gained under 0.03 eV.", "check_against_measurements": {"summary": "This method failed its comparison with measurements on such contacts. Against published barriers of 12 compound contacts on Si and Ge, half of them sputtered nitrides and most with one reading, it was 0.30 eV off (root mean square). The difference between two contacts was 0.36 eV off, which is worse than the 0.26 eV of predicting none, and had the right sign in only 7 of 18 pairs that differ by 0.2 eV or more. Three of the nitrides, including the worst miss, had an amorphous layer at the interface, which the calculation lacks, but it fails without them too. SiGe and interface energies are unchecked. So these values are this method's, and aren't known to be a real contact's.", "properties": {}}, "known_limit": "In the comparison with measurements, six of the seven contacts on Ge whose electron barriers were calculated under 0.35 eV measure 0.49 to 0.60 eV. So a low calculated electron barrier on Ge, or a high one for holes, is probably not a real contact's.", "notes": ["every interface is clean and at 0 K; the search lets the outer 3 to 4 Å of each crystal mix, which for a reactive metal can take up most or all of the contact, as that may be only 11 Å thick", "the search is short and can miss the lowest arrangement, and the barriers have no image lowering or band bending", "the k-mesh is shifted to leave out the zone's centre, so states at a band's very edge aren't sampled; a negative barrier means that the Fermi level lies in the band, and its size is rough", "VASP supplied the band edges' small steps from the k-mesh to the true extrema, and the spin–orbit shift"], "caution": "Some of these results are doubtful; see the notes after them.", "electron_barrier_eV": 0.57, "hole_barrier_eV": 0.08, "hse06_band_gap_eV": 0.65, "interface_energy_J_per_m2": 1.9, "values_are": "means over the cells", "cells_without_a_result": 0, "barrier_standard_error_eV": 0.11, "barrier_standard_error_is": "from the difference between a cell's two interfaces", "chemical_potentials_against_the_elements_eV": {"Ge": 0.0, "W": -0.5, "B": -0.25}, "cells": [{"contact_face": "(0001)", "contact_strains_percent": [6.1, -0.5], "area_angstrom2": 91.1, "formula": "B110Ge104W50", "electron_barrier_eV": 0.58, "hole_barrier_eV": 0.07, "interface_energy_J_per_m2": 1.83, "rough_electron_barriers_at_the_semiconductors_upper_and_lower_faces_from_the_field_in_its_middle_eV": [0.42, 0.75], "k_mesh": [4, 2, 1], "largest_force_eV_per_angstrom": 0.054, "relaxation_settled": true, "thickest_mixed_layer_angstrom": 0.0, "contact_atoms": 160, "contact_atoms_over_3.6_angstrom_from_the_semiconductors": 112, "structure_from_the_learned_potential": {"lattice_angstrom": [[8.027, 0.0, 0.0], [0.0, 11.351, 0.0], [-0.218, 2.154, 43.241]], "species": ["W", "W", "W", "W", "W", "W", "W", "W", "W", "W", "W", "B", "B", "B", "B", "B", "B", "B", "B", "B", "B", "B", "B", "B", "B", "B", "B", "B", "B", "B", "B", "B", "B", "W", "W", "W", "W", "W", "W", "Ge", "Ge", "Ge", "Ge", "Ge", "Ge", "Ge", "Ge", "Ge", "Ge", "Ge", "Ge", "Ge", "Ge", "Ge", "Ge", "Ge", "Ge", "Ge", "Ge", "Ge", "Ge", "Ge", "Ge", "Ge", "Ge", "Ge", "Ge", "Ge", "Ge", "Ge", "Ge", "Ge", "Ge", "Ge", "Ge", "Ge", "Ge", "Ge", "Ge", "Ge", "Ge", "Ge", "Ge", "Ge", "Ge", "Ge", "Ge", "Ge", "Ge", "Ge", "Ge", "Ge", "Ge", "Ge", "Ge", "Ge", "Ge", "Ge", "Ge", "Ge", "Ge", "Ge", "Ge", "Ge", "Ge", "Ge", "Ge", "Ge", "Ge", "Ge", "Ge", "Ge", "Ge", "Ge", "Ge", "Ge", "Ge", "Ge", "Ge", "Ge", "Ge", "Ge", "Ge", "Ge", "Ge", "Ge", "Ge", "Ge", "Ge", "Ge", "Ge", "Ge", "Ge", "Ge", "Ge", "Ge", "Ge", "Ge", "Ge", "Ge", "Ge", "Ge", "Ge", "B", "B", "B", "B", "B", "B", "B", "B", "B", "B", "B", "B", "B", "B", "B", "B", "B", "B", "B", "B", "B", "B", "W", "W", "W", "W", "W", "W", "W", "W", "W", "W", "W", "B", "B", "B", "B", "B", "B", "B", "B", "B", "B", "B", "B", "B", "B", "B", "B", "B", "B", "B", "B", "B", "B", "W", "W", "W", "W", "W", "W", "W", "W", "W", "W", "W", "B", "B", "B", "B", "B", "B", "B", "B", "B", "B", "B", "B", "B", "B", "B", "B", "B", "B", "B", "B", "B", "B", "W", "W", "W", "W", "W", "W", "W", "W", "W", "W", "W", "B", "B", "B", "B", "B", "B", "B", "B", "B", "B", "B", "B", "B", "B", "B", "B", "B", "B", "B", "B", "B", "B"], "cartesian_positions_angstrom": [[0.984, 11.214, -17.04], [5.362, 7.102, -17.031], [6.827, 1.932, -17.034], [3.908, 0.91, -17.029], [2.436, 6.067, -17.026], [1.729, 2.985, -17.024], [4.631, 3.982, -17.023], [7.559, 5.032, -17.018], [0.243, 8.12, -17.016], [6.092, 10.18, -17.012], [3.164, 9.142, -17.003], [0.532, 1.653, -15.495], [7.292, 0.184, -15.486], [2.206, 1.287, -15.483], [4.131, 5.643, -15.479], [5.593, 0.56, -15.46], [5.863, 5.341, -15.455], [0.037, 3.329, -15.453], [7.063, 6.725, -15.451], [4.343, 10.487, -15.442], [6.33, 3.667, -15.444], [2.656, 10.832, -15.438], [5.085, 2.318, -15.44], [0.722, 6.42, -15.427], [3.388, 2.643, -15.429], [7.802, 9.774, -15.418], [1.477, 9.483, -15.419], [2.926, 4.322, -15.419], [1.221, 4.7, -15.418], [1.907, 7.778, -15.41], [3.629, 7.46, -15.406], [6.597, 8.42, -15.397], [4.823, 8.791, -15.397], [0.943, 11.29, -14.069], [6.822, 1.967, -14.056], [5.331, 6.959, -14.038], [2.448, 6.058, -14.038], [3.863, 0.888, -14.03], [6.059, 10.134, -13.986], [6.479, 4.57, -13.217], [0.91, 4.511, -12.473], [1.588, 1.963, -12.456], [2.138, 8.231, -12.298], [3.852, 10.174, -12.255], [4.071, 5.04, -12.25], [4.969, 2.522, -12.227], [0.091, 9.871, -12.071], [5.994, 8.398, -12.017], [0.229, 5.618, -10.164], [5.855, 1.426, -10.115], [1.893, 1.337, -10.062], [7.906, 11.304, -10.04], [3.906, 11.273, -10.022], [2.109, 7.213, -10.022], [6.193, 7.089, -9.959], [4.106, 5.805, -9.935], [1.99, 2.817, -8.081], [0.012, 4.272, -8.084], [6.021, 2.825, -8.074], [4.016, 4.243, -8.046], [4.012, 9.908, -8.007], [8.006, 9.96, -8.001], [1.987, 8.546, -7.995], [6.051, 8.524, -7.984], [6.02, 7.095, -6.02], [6.02, 1.419, -6.02], [2.007, 7.095, -6.02], [2.007, 1.419, -6.02], [0.0, 0.0, -6.02], [0.0, 5.676, -6.02], [4.013, 0.0, -6.02], [4.013, 5.676, -6.02], [0.0, 9.932, -4.013], [0.0, 4.257, -4.013], [4.013, 9.932, -4.013], [4.013, 4.257, -4.013], [2.007, 2.838, -4.013], [2.007, 8.514, -4.013], [6.02, 2.838, -4.013], [6.02, 8.514, -4.013], [2.007, 1.419, -2.007], [2.007, 7.095, -2.007], [6.02, 1.419, -2.007], [6.02, 7.095, -2.007], [4.013, 5.676, -2.007], [4.013, 0.0, -2.007], [0.0, 5.676, -2.007], [0.0, 0.0, -2.007], [4.013, 4.257, 0.0], [4.013, 9.932, 0.0], [0.0, 4.257, 0.0], [0.0, 9.932, 0.0], [6.02, 8.514, 0.0], [6.02, 2.838, 0.0], [2.007, 8.514, 0.0], [2.007, 2.838, 0.0], [6.02, 7.095, 2.007], [6.02, 1.419, 2.007], [2.007, 7.095, 2.007], [2.007, 1.419, 2.007], [0.0, 0.0, 2.007], [0.0, 5.676, 2.007], [4.013, 0.0, 2.007], [4.013, 5.676, 2.007], [0.0, 9.932, 4.013], [0.0, 4.257, 4.013], [4.013, 9.932, 4.013], [4.013, 4.257, 4.013], [2.007, 2.838, 4.013], [2.007, 8.514, 4.013], [6.02, 2.838, 4.013], [6.02, 8.514, 4.013], [2.007, 1.419, 6.02], [2.007, 7.095, 6.02], [6.02, 1.419, 6.02], [6.02, 7.095, 6.02], [4.013, 5.676, 6.02], [4.013, 0.0, 6.02], [0.0, 5.676, 6.02], [0.0, 0.0, 6.02], [6.035, 8.522, 8.011], [4.013, 9.91, 8.011], [8.039, 4.242, 8.021], [1.986, 8.527, 8.012], [0.005, 9.954, 8.031], [2.012, 2.824, 8.038], [6.026, 2.814, 8.086], [3.993, 4.304, 8.103], [0.032, 5.739, 9.965], [6.005, 7.049, 9.973], [2.001, 1.312, 9.99], [4.033, 11.335, 10.005], [3.871, 5.888, 10.065], [6.121, 1.26, 10.056], [1.858, 7.376, 10.181], [0.107, 11.123, 10.206], [0.725, 9.108, 11.793], [6.03, 2.846, 11.903], [4.004, 4.34, 11.91], [0.018, 4.25, 11.919], [2.108, 2.786, 11.92], [6.207, 8.474, 11.935], [4.368, 10.053, 12.02], [7.823, 5.441, 13.874], [3.412, 9.56, 13.884], [5.633, 7.505, 13.889], [2.449, 1.697, 13.899], [1.699, 9.94, 13.898], [4.666, 10.993, 13.934], [0.53, 8.527, 13.973], [3.21, 4.815, 13.966], [5.38, 2.665, 13.977], [7.565, 0.628, 13.98], [1.013, 6.833, 13.982], [4.909, 4.468, 14.001], [3.919, 7.849, 14.0], [6.126, 5.799, 14.004], [7.076, 2.325, 14.01], [2.709, 6.516, 14.008], [1.221, 0.29, 14.009], [6.83, 8.898, 14.026], [6.37, 10.621, 14.061], [4.148, 1.332, 14.062], [0.271, 3.745, 14.074], [1.972, 3.388, 14.116], [2.951, 11.293, 15.545], [2.228, 8.232, 15.552], [7.325, 7.177, 15.557], [3.697, 3.073, 15.556], [5.118, 9.232, 15.557], [1.482, 5.147, 15.561], [5.884, 0.99, 15.563], [4.424, 6.162, 15.565], [0.058, 10.274, 15.568], [0.768, 1.995, 15.57], [6.607, 4.093, 15.572], [2.497, 1.681, 17.1], [3.227, 4.79, 17.108], [6.87, 8.9, 17.11], [4.676, 10.968, 17.107], [1.77, 9.942, 17.109], [5.418, 2.717, 17.116], [1.035, 6.853, 17.116], [0.303, 3.753, 17.118], [6.145, 5.817, 17.123], [3.948, 7.877, 17.123], [7.605, 0.644, 17.126], [7.342, 7.185, 17.764], [4.424, 6.152, 17.77], [1.505, 5.125, 17.764], [0.047, 10.274, 17.771], [5.15, 9.246, 17.762], [2.233, 8.218, 17.766], [0.779, 2.022, 17.77], [5.882, 0.99, 17.77], [2.965, 11.312, 17.756], [6.615, 4.09, 17.772], [3.696, 3.059, 17.763], [1.034, 6.849, 19.337], [6.143, 5.815, 19.341], [3.223, 4.783, 19.335], [1.764, 9.942, 19.336], [6.871, 8.909, 19.336], [3.951, 7.878, 19.339], [2.495, 1.686, 19.332], [7.602, 0.651, 19.339], [4.681, 10.973, 19.332], [0.307, 3.751, 19.337], [5.412, 2.717, 19.335], [0.555, 8.576, 20.886], [5.664, 7.543, 20.886], [2.745, 6.511, 20.885], [1.286, 0.319, 20.884], [6.392, 10.638, 20.884], [3.474, 9.607, 20.886], [2.017, 3.414, 20.882], [7.124, 2.382, 20.883], [4.204, 1.349, 20.883], [7.854, 5.48, 20.885], [4.935, 4.446, 20.883], [7.367, 7.195, 20.887], [4.448, 6.161, 20.886], [1.53, 5.131, 20.884], [0.069, 10.289, 20.886], [5.177, 9.258, 20.885], [2.258, 8.227, 20.886], [0.8, 2.033, 20.883], [5.906, 1.001, 20.884], [2.988, 11.321, 20.884], [6.637, 4.098, 20.884], [3.718, 3.065, 20.882], [1.037, 6.849, 22.439], [6.144, 5.813, 22.438], [3.226, 4.781, 22.435], [1.763, 9.945, 22.44], [6.87, 8.912, 22.438], [3.955, 7.879, 22.437], [2.494, 1.685, 22.438], [7.6, 0.655, 22.438], [4.682, 10.976, 22.44], [0.306, 3.752, 22.433], [5.412, 2.716, 22.434], [7.344, 7.188, 24.01], [4.428, 6.154, 24.005], [1.508, 5.124, 24.005], [0.041, 10.284, 24.009], [5.149, 9.248, 23.994], [2.236, 8.222, 23.99], [0.772, 2.029, 23.991], [5.881, 0.994, 24.0], [2.964, 11.314, 24.016], [6.614, 4.086, 23.99], [3.693, 3.054, 23.993], [1.042, 6.859, 24.658], [6.147, 5.802, 24.664], [3.224, 4.768, 24.658], [1.756, 9.932, 24.659], [6.853, 8.91, 24.663], [3.951, 7.885, 24.656], [2.484, 1.692, 24.663], [7.595, 0.659, 24.666], [4.686, 10.967, 24.67], [0.292, 3.744, 24.656], [5.407, 2.709, 24.663]]}, "structure_relaxed_in_r2scan": {"lattice_angstrom": [[8.027, 0.0, 0.0], [0.0, 11.351, 0.0], [-0.198, 2.149, 43.212]], "species": ["W", "W", "W", "W", "W", "W", "W", "W", "W", "W", "W", "B", "B", "B", "B", "B", "B", "B", "B", "B", "B", "B", "B", "B", "B", "B", "B", "B", "B", "B", "B", "B", "B", "W", "W", "W", "W", "W", "W", "Ge", "Ge", "Ge", "Ge", "Ge", "Ge", "Ge", "Ge", "Ge", "Ge", "Ge", "Ge", "Ge", "Ge", "Ge", "Ge", "Ge", "Ge", "Ge", "Ge", "Ge", "Ge", "Ge", "Ge", "Ge", "Ge", "Ge", "Ge", "Ge", "Ge", "Ge", "Ge", "Ge", "Ge", "Ge", "Ge", "Ge", "Ge", "Ge", "Ge", "Ge", "Ge", "Ge", "Ge", "Ge", "Ge", "Ge", "Ge", "Ge", "Ge", "Ge", "Ge", "Ge", "Ge", "Ge", "Ge", "Ge", "Ge", "Ge", "Ge", "Ge", "Ge", "Ge", "Ge", "Ge", "Ge", "Ge", "Ge", "Ge", "Ge", "Ge", "Ge", "Ge", "Ge", "Ge", "Ge", "Ge", "Ge", "Ge", "Ge", "Ge", "Ge", "Ge", "Ge", "Ge", "Ge", "Ge", "Ge", "Ge", "Ge", "Ge", "Ge", "Ge", "Ge", "Ge", "Ge", "Ge", "Ge", "Ge", "Ge", "Ge", "Ge", "Ge", "Ge", "B", "B", "B", "B", "B", "B", "B", "B", "B", "B", "B", "B", "B", "B", "B", "B", "B", "B", "B", "B", "B", "B", "W", "W", "W", "W", "W", "W", "W", "W", "W", "W", "W", "B", "B", "B", "B", "B", "B", "B", "B", "B", "B", "B", "B", "B", "B", "B", "B", "B", "B", "B", "B", "B", "B", "W", "W", "W", "W", "W", "W", "W", "W", "W", "W", "W", "B", "B", "B", "B", "B", "B", "B", "B", "B", "B", "B", "B", "B", "B", "B", "B", "B", "B", "B", "B", "B", "B", "W", "W", "W", "W", "W", "W", "W", "W", "W", "W", "W", "B", "B", "B", "B", "B", "B", "B", "B", "B", "B", "B", "B", "B", "B", "B", "B", "B", "B", "B", "B", "B", "B"], "cartesian_positions_angstrom": [[0.965, 11.22, -17.027], [5.382, 7.117, -17.018], [6.824, 1.937, -17.013], [3.885, 0.921, -17.012], [2.407, 6.069, -17.01], [1.741, 2.996, -16.982], [4.624, 3.968, -16.987], [7.54, 5.031, -16.983], [0.226, 8.137, -16.986], [6.067, 10.193, -17.01], [3.165, 9.146, -16.952], [0.533, 1.664, -15.486], [7.272, 0.158, -15.481], [2.198, 1.288, -15.44], [4.108, 5.644, -15.465], [5.58, 0.553, -15.451], [5.845, 5.345, -15.405], [0.021, 3.326, -15.456], [7.047, 6.73, -15.437], [4.318, 10.481, -15.417], [6.31, 3.662, -15.4], [2.635, 10.836, -15.395], [5.067, 2.309, -15.42], [0.701, 6.424, -15.399], [3.39, 2.631, -15.416], [7.777, 9.768, -15.409], [1.445, 9.484, -15.421], [2.912, 4.325, -15.408], [1.209, 4.689, -15.396], [1.895, 7.775, -15.397], [3.614, 7.467, -15.386], [6.576, 8.431, -15.374], [4.814, 8.796, -15.384], [0.898, 11.3, -14.074], [6.812, 1.918, -14.061], [5.309, 7.008, -14.054], [2.443, 6.056, -14.056], [3.869, 0.874, -14.033], [6.06, 10.137, -13.987], [6.483, 4.524, -13.204], [0.938, 4.532, -12.437], [1.582, 1.959, -12.442], [2.185, 8.194, -12.268], [3.866, 10.149, -12.219], [4.072, 5.026, -12.256], [4.955, 2.504, -12.209], [0.15, 9.85, -12.052], [6.032, 8.421, -11.996], [0.232, 5.624, -10.145], [5.86, 1.425, -10.1], [1.893, 1.326, -10.054], [7.904, 11.289, -10.053], [3.914, 11.269, -10.016], [2.124, 7.201, -9.995], [6.208, 7.088, -9.939], [4.129, 5.8, -9.941], [1.994, 2.821, -8.078], [0.015, 4.269, -8.076], [6.026, 2.83, -8.066], [4.024, 4.242, -8.045], [4.019, 9.901, -8.0], [8.003, 9.964, -8.0], [1.987, 8.552, -7.987], [6.06, 8.523, -7.974], [6.02, 7.095, -6.02], [6.02, 1.419, -6.02], [2.007, 7.095, -6.02], [2.007, 1.419, -6.02], [0.0, 0.0, -6.02], [0.0, 5.676, -6.02], [4.013, 0.0, -6.02], [4.013, 5.676, -6.02], [0.0, 9.932, -4.013], [0.0, 4.257, -4.013], [4.013, 9.932, -4.013], [4.013, 4.257, -4.013], [2.007, 2.838, -4.013], [2.007, 8.514, -4.013], [6.02, 2.838, -4.013], [6.02, 8.514, -4.013], [2.007, 1.419, -2.007], [2.007, 7.095, -2.007], [6.02, 1.419, -2.007], [6.02, 7.095, -2.007], [4.013, 5.676, -2.007], [4.013, 0.0, -2.007], [0.0, 5.676, -2.007], [0.0, 0.0, -2.007], [4.013, 4.257, 0.0], [4.013, 9.932, 0.0], [0.0, 4.257, 0.0], [0.0, 9.932, 0.0], [6.02, 8.514, 0.0], [6.02, 2.838, 0.0], [2.007, 8.514, 0.0], [2.007, 2.838, 0.0], [6.02, 7.095, 2.007], [6.02, 1.419, 2.007], [2.007, 7.095, 2.007], [2.007, 1.419, 2.007], [0.0, 0.0, 2.007], [0.0, 5.676, 2.007], [4.013, 0.0, 2.007], [4.013, 5.676, 2.007], [0.0, 9.932, 4.013], [0.0, 4.257, 4.013], [4.013, 9.932, 4.013], [4.013, 4.257, 4.013], [2.007, 2.838, 4.013], [2.007, 8.514, 4.013], [6.02, 2.838, 4.013], [6.02, 8.514, 4.013], [2.007, 1.419, 6.02], [2.007, 7.095, 6.02], [6.02, 1.419, 6.02], [6.02, 7.095, 6.02], [4.013, 5.676, 6.02], [4.013, 0.0, 6.02], [0.0, 5.676, 6.02], [0.0, 0.0, 6.02], [6.037, 8.484, 8.032], [4.02, 9.874, 7.995], [8.033, 4.252, 8.035], [1.961, 8.532, 7.998], [-0.021, 9.951, 8.015], [2.012, 2.842, 8.012], [6.026, 2.816, 8.095], [3.982, 4.308, 8.09], [0.013, 5.707, 10.02], [5.972, 7.013, 10.014], [2.037, 1.301, 9.916], [4.045, 11.309, 9.971], [3.802, 5.909, 10.045], [6.105, 1.284, 10.1], [1.795, 7.396, 10.166], [0.138, 11.163, 10.154], [0.701, 9.189, 11.741], [5.842, 2.951, 11.887], [3.796, 4.354, 11.883], [-0.022, 4.134, 11.933], [2.032, 2.675, 11.896], [6.282, 8.508, 11.915], [4.409, 10.084, 12.037], [7.822, 5.464, 13.908], [3.419, 9.566, 13.901], [5.635, 7.509, 13.899], [2.458, 1.711, 13.885], [1.704, 9.94, 13.882], [4.675, 11.005, 13.957], [0.522, 8.529, 14.02], [3.23, 4.817, 13.96], [5.413, 2.677, 13.99], [7.581, 0.64, 13.994], [1.005, 6.841, 13.995], [4.932, 4.468, 14.076], [3.924, 7.848, 14.008], [6.128, 5.798, 14.019], [7.104, 2.336, 14.077], [2.708, 6.52, 13.991], [1.229, 0.297, 13.998], [6.826, 8.888, 14.057], [6.368, 10.634, 14.064], [4.164, 1.342, 14.053], [0.288, 3.76, 14.098], [1.978, 3.404, 14.184], [2.954, 11.294, 15.537], [2.232, 8.222, 15.532], [7.317, 7.174, 15.569], [3.715, 3.07, 15.541], [5.116, 9.226, 15.548], [1.507, 5.173, 15.56], [5.902, 1.0, 15.564], [4.423, 6.177, 15.569], [0.068, 10.288, 15.554], [0.781, 1.987, 15.572], [6.627, 4.105, 15.582], [2.495, 1.678, 17.093], [3.233, 4.796, 17.096], [6.865, 8.901, 17.099], [4.672, 10.97, 17.091], [1.765, 9.95, 17.092], [5.422, 2.715, 17.11], [1.034, 6.851, 17.112], [0.305, 3.76, 17.118], [6.144, 5.824, 17.122], [3.949, 7.877, 17.118], [7.603, 0.649, 17.113], [7.346, 7.194, 17.758], [4.429, 6.155, 17.765], [1.519, 5.135, 17.752], [0.048, 10.278, 17.754], [5.157, 9.253, 17.751], [2.236, 8.227, 17.748], [0.787, 2.027, 17.766], [5.884, 0.999, 17.764], [2.973, 11.316, 17.738], [6.622, 4.097, 17.769], [3.704, 3.065, 17.75], [1.046, 6.863, 19.335], [6.149, 5.822, 19.346], [3.24, 4.787, 19.329], [1.773, 9.942, 19.329], [6.882, 8.921, 19.329], [3.961, 7.88, 19.335], [2.514, 1.699, 19.329], [7.615, 0.662, 19.336], [4.697, 10.986, 19.327], [0.324, 3.748, 19.338], [5.421, 2.722, 19.332], [0.57, 8.586, 20.886], [5.679, 7.553, 20.884], [2.761, 6.522, 20.883], [1.301, 0.328, 20.876], [6.41, 10.646, 20.882], [3.488, 9.617, 20.879], [2.035, 3.424, 20.881], [7.142, 2.392, 20.88], [4.222, 1.361, 20.888], [7.869, 5.49, 20.879], [4.951, 4.456, 20.887], [7.375, 7.202, 20.888], [4.458, 6.168, 20.886], [1.544, 5.139, 20.875], [0.082, 10.298, 20.883], [5.187, 9.265, 20.88], [2.267, 8.236, 20.893], [0.817, 2.041, 20.882], [5.92, 1.008, 20.879], [2.998, 11.33, 20.87], [6.652, 4.107, 20.873], [3.732, 3.074, 20.877], [1.044, 6.852, 22.429], [6.154, 5.818, 22.436], [3.234, 4.788, 22.433], [1.78, 9.962, 22.438], [6.885, 8.916, 22.43], [3.97, 7.885, 22.437], [2.513, 1.692, 22.433], [7.611, 0.662, 22.432], [4.685, 10.986, 22.431], [0.322, 3.768, 22.43], [5.428, 2.73, 22.425], [7.348, 7.187, 24.024], [4.436, 6.157, 24.008], [1.511, 5.126, 24.012], [0.046, 10.289, 24.006], [5.153, 9.247, 23.997], [2.24, 8.225, 24.001], [0.781, 2.029, 23.992], [5.888, 0.992, 23.994], [2.971, 11.314, 24.016], [6.616, 4.089, 23.991], [3.699, 3.058, 23.99], [1.047, 6.864, 24.654], [6.153, 5.807, 24.662], [3.227, 4.774, 24.659], [1.759, 9.93, 24.654], [6.855, 8.909, 24.657], [3.956, 7.89, 24.655], [2.488, 1.696, 24.653], [7.601, 0.668, 24.656], [4.698, 10.971, 24.663], [0.295, 3.743, 24.646], [5.415, 2.712, 24.654]]}}, {"contact_face": "(0001)", "contact_strains_percent": [2.6, -5.7], "area_angstrom2": 91.1, "formula": "B168Ge105W77", "electron_barrier_eV": 0.55, "hole_barrier_eV": 0.1, "interface_energy_J_per_m2": 1.98, "rough_electron_barriers_at_the_semiconductors_upper_and_lower_faces_from_the_field_in_its_middle_eV": [0.41, 0.7], "k_mesh": [6, 2, 1], "largest_force_eV_per_angstrom": 0.04, "relaxation_settled": true, "thickest_mixed_layer_angstrom": 0.0, "contact_atoms": 245, "contact_atoms_over_3.6_angstrom_from_the_semiconductors": 196, "structure_from_the_learned_potential": {"lattice_angstrom": [[0.0, 5.676, 0.0], [-16.053, 0.0, 0.0], [-2.956, 2.826, 50.722]], "species": ["W", "W", "W", "W", "W", "W", "W", "W", "W", "W", "W", "W", "B", "B", "B", "B", "B", "B", "B", "B", "B", "B", "B", "B", "B", "B", "B", "B", "B", "B", "B", "B", "B", "B", "B", "B", "W", "W", "W", "W", "W", "Ge", "Ge", "Ge", "Ge", "Ge", "Ge", "Ge", "Ge", "Ge", "Ge", "Ge", "Ge", "Ge", "Ge", "Ge", "Ge", "Ge", "Ge", "Ge", "Ge", "Ge", "Ge", "Ge", "Ge", "Ge", "Ge", "Ge", "Ge", "Ge", "Ge", "Ge", "Ge", "Ge", "Ge", "Ge", "Ge", "Ge", "Ge", "Ge", "Ge", "Ge", "Ge", "Ge", "Ge", "Ge", "Ge", "Ge", "Ge", "Ge", "Ge", "Ge", "Ge", "Ge", "Ge", "Ge", "Ge", "Ge", "Ge", "Ge", "Ge", "Ge", "Ge", "Ge", "Ge", "Ge", "Ge", "Ge", "Ge", "Ge", "Ge", "Ge", "Ge", "Ge", "Ge", "Ge", "Ge", "Ge", "Ge", "Ge", "Ge", "Ge", "Ge", "Ge", "Ge", "Ge", "Ge", "Ge", "Ge", "Ge", "Ge", "Ge", "Ge", "Ge", "Ge", "Ge", "Ge", "Ge", "Ge", "Ge", "Ge", "Ge", "Ge", "Ge", "Ge", "Ge", "B", "B", "B", "B", "B", "B", "B", "B", "B", "B", "B", "B", "B", "B", "B", "B", "B", "B", "B", "B", "B", "B", "B", "B", "W", "W", "W", "W", "W", "W", "W", "W", "W", "W", "W", "W", "B", "B", "B", "B", "B", "B", "B", "B", "B", "B", "B", "B", "B", "B", "B", "B", "B", "B", "B", "B", "B", "B", "B", "B", "W", "W", "W", "W", "W", "W", "W", "W", "W", "W", "W", "W", "B", "B", "B", "B", "B", "B", "B", "B", "B", "B", "B", "B", "B", "B", "B", "B", "B", "B", "B", "B", "B", "B", "B", "B", "W", "W", "W", "W", "W", "W", "W", "W", "W", "W", "W", "W", "B", "B", "B", "B", "B", "B", "B", "B", "B", "B", "B", "B", "B", "B", "B", "B", "B", "B", "B", "B", "B", "B", "B", "B", "W", "W", "W", "W", "W", "W", "W", "W", "W", "W", "W", "W", "B", "B", "B", "B", "B", "B", "B", "B", "B", "B", "B", "B", "B", "B", "B", "B", "B", "B", "B", "B", "B", "B", "B", "B", "W", "W", "W", "W", "W", "W", "W", "W", "W", "W", "W", "W", "B", "B", "B", "B", "B", "B", "B", "B", "B", "B", "B", "B", "B", "B", "B", "B", "B", "B", "B", "B", "B", "B", "B", "B"], "cartesian_positions_angstrom": [[-4.017, 0.563, -17.065], [-6.699, 1.981, -17.054], [-6.684, 4.821, -17.05], [-14.721, 3.44, -17.034], [-4.002, 3.403, -17.053], [-12.028, 4.871, -17.025], [-9.353, 3.419, -17.029], [-1.333, 2.009, -17.03], [-9.356, 0.594, -17.024], [-14.703, 0.599, -17.02], [-1.326, 4.843, -17.026], [-12.016, 2.026, -17.009], [-3.158, 1.964, -15.464], [-5.806, 3.349, -15.462], [-5.832, 0.577, -15.447], [-13.845, 4.838, -15.424], [-10.204, 4.87, -15.416], [-13.836, 2.077, -15.414], [-4.89, 1.928, -15.426], [-3.154, 4.869, -15.42], [-12.888, 3.491, -15.4], [-2.21, 0.613, -15.412], [-11.132, 3.494, -15.388], [-8.493, 4.814, -15.393], [-4.89, 4.859, -15.391], [-8.515, 1.993, -15.374], [-0.484, 3.405, -15.374], [-7.571, 3.374, -15.383], [-7.586, 0.595, -15.373], [-0.45, 0.641, -15.364], [-15.597, 4.803, -15.36], [-15.576, 2.056, -15.356], [-2.215, 3.381, -15.357], [-10.254, 2.026, -15.342], [-12.883, 0.579, -15.335], [-11.137, 0.578, -15.317], [-6.69, 4.782, -13.982], [-14.65, 0.586, -13.954], [-4.04, 3.343, -13.95], [-1.414, 4.921, -13.916], [-12.075, 2.156, -13.911], [-7.996, 1.294, -13.217], [-2.416, 1.587, -12.694], [-12.873, 4.612, -12.547], [-6.021, 2.606, -12.374], [-10.016, 2.495, -12.252], [-14.227, 2.382, -12.114], [-3.401, 4.857, -12.106], [-15.636, 4.552, -12.097], [-8.207, 4.33, -11.995], [-12.14, 5.553, -10.205], [-1.922, 1.514, -10.152], [-6.012, 1.477, -10.112], [-10.125, 1.34, -10.076], [-16.014, 5.685, -9.949], [-8.052, 5.688, -9.959], [-3.932, 0.11, -9.939], [-14.026, 1.411, -9.896], [-10.074, 2.797, -8.066], [-1.981, 2.842, -8.068], [-12.035, 4.279, -8.076], [-6.018, 2.84, -8.048], [-4.001, 4.25, -8.024], [0.007, 4.255, -7.995], [-8.047, 4.225, -8.006], [-14.024, 2.874, -7.978], [-14.047, 1.419, -6.02], [-10.033, 1.419, -6.02], [-6.02, 1.419, -6.02], [-2.007, 1.419, -6.02], [-12.04, 0.0, -6.02], [-8.027, 0.0, -6.02], [-4.013, 0.0, -6.02], [0.0, 0.0, -6.02], [-12.04, 4.257, -4.013], [-8.027, 4.257, -4.013], [-4.013, 4.257, -4.013], [0.0, 4.257, -4.013], [-10.033, 2.838, -4.013], [-6.02, 2.838, -4.013], [-2.007, 2.838, -4.013], [-14.047, 2.838, -4.013], [-10.033, 1.419, -2.007], [-6.02, 1.419, -2.007], [-2.007, 1.419, -2.007], [-14.047, 1.419, -2.007], [-8.027, 0.0, -2.007], [-4.013, 0.0, -2.007], [0.0, 0.0, -2.007], [-12.04, 0.0, -2.007], [-8.027, 4.257, 0.0], [-4.013, 4.257, 0.0], [0.0, 4.257, 0.0], [-12.04, 4.257, 0.0], [-6.02, 2.838, 0.0], [-2.007, 2.838, 0.0], [-14.047, 2.838, 0.0], [-10.033, 2.838, 0.0], [-6.02, 1.419, 2.007], [-2.007, 1.419, 2.007], [-14.047, 1.419, 2.007], [-10.033, 1.419, 2.007], [-4.013, 0.0, 2.007], [0.0, 0.0, 2.007], [-12.04, 0.0, 2.007], [-8.027, 0.0, 2.007], [-4.013, 4.257, 4.013], [0.0, 4.257, 4.013], [-12.04, 4.257, 4.013], [-8.027, 4.257, 4.013], [-2.007, 2.838, 4.013], [-14.047, 2.838, 4.013], [-10.033, 2.838, 4.013], [-6.02, 2.838, 4.013], [-2.007, 1.419, 6.02], [-14.047, 1.419, 6.02], [-10.033, 1.419, 6.02], [-6.02, 1.419, 6.02], [0.0, 0.0, 6.02], [-12.04, 0.0, 6.02], [-8.027, 0.0, 6.02], [-4.013, 0.0, 6.02], [-12.027, 4.221, 8.014], [-0.005, 4.225, 8.023], [-10.026, 2.834, 8.036], [-2.003, 2.832, 8.035], [-14.044, 2.804, 8.039], [-8.027, 4.296, 8.056], [-6.016, 2.872, 8.049], [-4.004, 4.293, 8.058], [-14.039, 1.18, 9.9], [-8.046, 0.161, 9.997], [-3.986, 0.152, 10.006], [-12.01, 5.564, 10.059], [-1.927, 1.424, 10.055], [-10.102, 1.438, 10.064], [-0.011, 5.553, 10.082], [-6.011, 1.511, 10.107], [-6.01, 3.157, 11.951], [-8.068, 4.449, 11.957], [-14.01, 2.364, 11.964], [-3.938, 4.437, 11.969], [-12.26, 4.047, 12.038], [-15.805, 4.007, 12.043], [-2.053, 2.88, 12.051], [-9.962, 2.901, 12.054], [-13.123, 4.838, 14.007], [-2.443, 1.981, 14.022], [-7.802, 4.839, 14.044], [-14.928, 4.838, 14.041], [-9.562, 1.985, 14.054], [-13.144, 1.985, 14.062], [-4.207, 4.835, 14.071], [-14.921, 1.984, 14.096], [-5.137, 3.349, 14.109], [-6.868, 3.349, 14.13], [-10.488, 0.559, 14.134], [-15.85, 0.578, 14.139], [-12.208, 0.581, 14.144], [-5.143, 0.583, 14.145], [-1.521, 0.557, 14.149], [-6.863, 0.581, 14.156], [-7.805, 1.962, 14.172], [-4.2, 1.963, 14.172], [-9.574, 4.838, 14.192], [-2.439, 4.835, 14.194], [-10.47, 3.422, 14.206], [-1.539, 3.421, 14.217], [-15.83, 3.418, 14.222], [-12.228, 3.417, 14.23], [-14.032, 3.422, 15.741], [-14.031, 0.59, 15.749], [-6.016, 4.811, 15.758], [-8.681, 3.409, 15.773], [-3.337, 3.395, 15.774], [-8.683, 0.558, 15.776], [-3.335, 0.566, 15.778], [-11.345, 1.989, 15.788], [-0.689, 1.986, 15.789], [-0.639, 4.844, 15.805], [-11.385, 4.846, 15.807], [-6.006, 1.976, 15.813], [-14.975, 1.995, 17.333], [-4.279, 4.822, 17.342], [-9.623, 1.987, 17.347], [-14.964, 4.837, 17.342], [-6.952, 3.404, 17.358], [-1.607, 3.411, 17.359], [-6.951, 0.552, 17.358], [-9.63, 4.823, 17.361], [-12.308, 0.581, 17.36], [-12.305, 3.407, 17.36], [-4.272, 1.983, 17.366], [-1.605, 0.573, 17.366], [-6.016, 1.98, 18.014], [-6.016, 4.817, 17.996], [-8.694, 3.404, 18.002], [-11.365, 1.99, 18.006], [-8.692, 0.563, 18.001], [-11.372, 4.829, 18.012], [-14.044, 3.41, 17.987], [-0.668, 1.991, 18.005], [-14.043, 0.58, 17.986], [-0.661, 4.83, 18.009], [-3.343, 3.405, 18.003], [-3.343, 0.562, 18.004], [-4.271, 1.987, 19.579], [-4.275, 4.825, 19.572], [-6.95, 3.406, 19.576], [-9.623, 1.988, 19.576], [-6.949, 0.564, 19.576], [-9.625, 4.826, 19.576], [-12.304, 3.41, 19.575], [-14.974, 1.994, 19.564], [-12.303, 0.574, 19.577], [-14.97, 4.831, 19.567], [-1.597, 3.41, 19.578], [-1.597, 0.572, 19.58], [-5.166, 3.407, 21.202], [-5.166, 0.568, 21.202], [-7.843, 4.825, 21.202], [-10.519, 3.408, 21.201], [-7.843, 1.987, 21.202], [-10.52, 0.571, 21.202], [-13.195, 4.83, 21.202], [-15.866, 3.411, 21.198], [-13.195, 1.992, 21.202], [-15.867, 0.573, 21.198], [-2.49, 4.828, 21.203], [-2.49, 1.99, 21.204], [-6.077, 1.988, 21.204], [-6.077, 4.825, 21.204], [-8.754, 3.407, 21.204], [-11.43, 1.99, 21.204], [-8.754, 0.569, 21.204], [-11.43, 4.828, 21.204], [-14.105, 3.411, 21.2], [-0.724, 1.992, 21.204], [-14.105, 0.574, 21.2], [-0.723, 4.829, 21.204], [-3.401, 3.409, 21.204], [-3.401, 0.57, 21.205], [-4.276, 1.99, 22.834], [-4.276, 4.828, 22.834], [-6.952, 3.408, 22.833], [-9.629, 1.99, 22.833], [-6.952, 0.57, 22.833], [-9.629, 4.828, 22.834], [-12.305, 3.411, 22.835], [-14.979, 1.993, 22.834], [-12.305, 0.573, 22.835], [-14.979, 4.83, 22.834], [-1.6, 3.411, 22.836], [-1.6, 0.573, 22.836], [-6.021, 1.987, 24.402], [-6.022, 4.825, 24.402], [-8.698, 3.407, 24.402], [-11.374, 1.989, 24.403], [-8.698, 0.569, 24.402], [-11.374, 4.827, 24.403], [-14.049, 3.409, 24.404], [-0.67, 1.99, 24.405], [-14.049, 0.572, 24.404], [-0.67, 4.828, 24.405], [-3.345, 3.407, 24.404], [-3.345, 0.57, 24.404], [-4.276, 1.988, 25.054], [-4.276, 4.826, 25.054], [-6.953, 3.406, 25.053], [-9.63, 1.988, 25.054], [-6.953, 0.568, 25.053], [-9.63, 4.825, 25.054], [-12.305, 3.408, 25.055], [-14.979, 1.99, 25.055], [-12.305, 0.57, 25.055], [-14.979, 4.828, 25.055], [-1.6, 3.409, 25.056], [-1.6, 0.571, 25.056], [-6.022, 1.988, 26.622], [-6.021, 4.826, 26.622], [-8.699, 3.408, 26.622], [-11.376, 1.991, 26.625], [-8.699, 0.57, 26.622], [-11.376, 4.829, 26.625], [-14.05, 3.412, 26.626], [-0.671, 1.992, 26.626], [-14.05, 0.574, 26.626], [-0.671, 4.83, 26.626], [-3.345, 3.409, 26.625], [-3.346, 0.571, 26.625], [-5.124, 3.407, 28.254], [-5.124, 0.57, 28.254], [-7.803, 4.825, 28.251], [-10.484, 3.408, 28.258], [-7.804, 1.987, 28.252], [-10.484, 0.571, 28.258], [-13.159, 4.831, 28.263], [-15.831, 3.413, 28.263], [-13.159, 1.993, 28.263], [-15.83, 0.575, 28.263], [-2.45, 4.83, 28.26], [-2.45, 1.992, 28.261], [-4.214, 1.99, 28.257], [-4.215, 4.827, 28.257], [-6.892, 3.406, 28.251], [-9.573, 1.989, 28.252], [-6.892, 0.568, 28.251], [-9.573, 4.827, 28.252], [-12.249, 3.411, 28.259], [-14.922, 1.994, 28.263], [-12.249, 0.574, 28.26], [-14.921, 4.832, 28.263], [-1.541, 3.412, 28.261], [-1.541, 0.573, 28.261], [-6.02, 1.987, 29.88], [-6.022, 4.826, 29.88], [-8.703, 3.406, 29.876], [-11.38, 1.993, 29.89], [-8.701, 0.568, 29.878], [-11.381, 4.831, 29.889], [-14.055, 3.418, 29.898], [-0.675, 1.998, 29.895], [-14.056, 0.579, 29.899], [-0.674, 4.834, 29.898], [-3.346, 3.412, 29.894], [-3.348, 0.574, 29.891], [-4.28, 1.991, 31.452], [-4.279, 4.828, 31.461], [-6.956, 3.399, 31.442], [-9.634, 1.982, 31.435], [-6.956, 0.565, 31.434], [-9.633, 4.822, 31.445], [-12.31, 3.413, 31.466], [-14.988, 2.003, 31.469], [-12.311, 0.575, 31.466], [-14.988, 4.839, 31.462], [-1.606, 3.416, 31.456], [-1.607, 0.58, 31.463], [-6.017, 1.975, 32.098], [-6.028, 4.822, 32.098], [-8.709, 3.393, 32.092], [-11.378, 1.992, 32.111], [-8.702, 0.562, 32.101], [-11.38, 4.829, 32.104], [-14.051, 3.428, 32.117], [-0.677, 2.006, 32.114], [-14.056, 0.581, 32.122], [-0.676, 4.832, 32.12], [-3.344, 3.404, 32.124], [-3.353, 0.577, 32.111]]}, "structure_relaxed_in_r2scan": {"lattice_angstrom": [[0.0, 5.676, 0.0], [-16.053, 0.0, 0.0], [-2.946, 2.848, 50.731]], "species": ["W", "W", "W", "W", "W", "W", "W", "W", "W", "W", "W", "W", "B", "B", "B", "B", "B", "B", "B", "B", "B", "B", "B", "B", "B", "B", "B", "B", "B", "B", "B", "B", "B", "B", "B", "B", "W", "W", "W", "W", "W", "Ge", "Ge", "Ge", "Ge", "Ge", "Ge", "Ge", "Ge", "Ge", "Ge", "Ge", "Ge", "Ge", "Ge", "Ge", "Ge", "Ge", "Ge", "Ge", "Ge", "Ge", "Ge", "Ge", "Ge", "Ge", "Ge", "Ge", "Ge", "Ge", "Ge", "Ge", "Ge", "Ge", "Ge", "Ge", "Ge", "Ge", "Ge", "Ge", "Ge", "Ge", "Ge", "Ge", "Ge", "Ge", "Ge", "Ge", "Ge", "Ge", "Ge", "Ge", "Ge", "Ge", "Ge", "Ge", "Ge", "Ge", "Ge", "Ge", "Ge", "Ge", "Ge", "Ge", "Ge", "Ge", "Ge", "Ge", "Ge", "Ge", "Ge", "Ge", "Ge", "Ge", "Ge", "Ge", "Ge", "Ge", "Ge", "Ge", "Ge", "Ge", "Ge", "Ge", "Ge", "Ge", "Ge", "Ge", "Ge", "Ge", "Ge", "Ge", "Ge", "Ge", "Ge", "Ge", "Ge", "Ge", "Ge", "Ge", "Ge", "Ge", "Ge", "Ge", "Ge", "Ge", "B", "B", "B", "B", "B", "B", "B", "B", "B", "B", "B", "B", "B", "B", "B", "B", "B", "B", "B", "B", "B", "B", "B", "B", "W", "W", "W", "W", "W", "W", "W", "W", "W", "W", "W", "W", "B", "B", "B", "B", "B", "B", "B", "B", "B", "B", "B", "B", "B", "B", "B", "B", "B", "B", "B", "B", "B", "B", "B", "B", "W", "W", "W", "W", "W", "W", "W", "W", "W", "W", "W", "W", "B", "B", "B", "B", "B", "B", "B", "B", "B", "B", "B", "B", "B", "B", "B", "B", "B", "B", "B", "B", "B", "B", "B", "B", "W", "W", "W", "W", "W", "W", "W", "W", "W", "W", "W", "W", "B", "B", "B", "B", "B", "B", "B", "B", "B", "B", "B", "B", "B", "B", "B", "B", "B", "B", "B", "B", "B", "B", "B", "B", "W", "W", "W", "W", "W", "W", "W", "W", "W", "W", "W", "W", "B", "B", "B", "B", "B", "B", "B", "B", "B", "B", "B", "B", "B", "B", "B", "B", "B", "B", "B", "B", "B", "B", "B", "B", "W", "W", "W", "W", "W", "W", "W", "W", "W", "W", "W", "W", "B", "B", "B", "B", "B", "B", "B", "B", "B", "B", "B", "B", "B", "B", "B", "B", "B", "B", "B", "B", "B", "B", "B", "B"], "cartesian_positions_angstrom": [[-4.033, 0.542, -17.014], [-6.715, 1.963, -17.024], [-6.679, 4.814, -17.045], [-14.74, 3.432, -17.007], [-4.004, 3.382, -17.017], [-12.038, 4.86, -16.998], [-9.338, 3.4, -17.0], [-1.34, 1.994, -16.985], [-9.357, 0.585, -16.996], [-14.696, 0.579, -17.015], [-1.331, 4.824, -17.007], [-12.017, 2.01, -17.005], [-3.178, 1.954, -15.408], [-5.827, 3.35, -15.443], [-5.857, 0.561, -15.428], [-13.857, 4.832, -15.412], [-10.241, 4.846, -15.456], [-13.863, 2.067, -15.392], [-4.919, 1.926, -15.397], [-3.186, 4.861, -15.348], [-12.907, 3.461, -15.395], [-2.221, 0.595, -15.345], [-11.152, 3.463, -15.381], [-8.514, 4.798, -15.393], [-4.907, 4.858, -15.324], [-8.523, 1.975, -15.369], [-0.504, 3.407, -15.363], [-7.597, 3.369, -15.367], [-7.617, 0.573, -15.356], [-0.469, 0.63, -15.302], [-15.601, 4.782, -15.304], [-15.598, 2.043, -15.335], [-2.235, 3.378, -15.338], [-10.267, 2.005, -15.344], [-12.892, 0.564, -15.311], [-11.148, 0.566, -15.292], [-6.736, 4.76, -13.98], [-14.656, 0.59, -13.978], [-4.061, 3.332, -13.931], [-1.399, 4.851, -13.918], [-12.075, 2.134, -13.934], [-8.003, 1.332, -13.221], [-2.679, 1.39, -12.677], [-12.894, 4.588, -12.507], [-6.012, 2.645, -12.321], [-10.036, 2.467, -12.242], [-14.3, 2.363, -12.099], [-2.956, 4.336, -11.856], [-15.602, 4.609, -12.05], [-8.274, 4.309, -11.986], [-12.139, 5.548, -10.17], [-1.928, 1.595, -10.182], [-6.009, 1.41, -10.112], [-10.128, 1.347, -10.032], [-16.011, 5.742, -9.918], [-8.072, 5.684, -9.955], [-3.867, 0.064, -10.014], [-14.007, 1.434, -9.871], [-10.073, 2.812, -8.044], [-1.989, 2.849, -8.047], [-12.033, 4.28, -8.052], [-5.992, 2.826, -8.065], [-3.991, 4.269, -8.029], [-0.005, 4.265, -7.993], [-8.03, 4.207, -8.006], [-14.027, 2.895, -7.959], [-14.047, 1.419, -6.02], [-10.033, 1.419, -6.02], [-6.02, 1.419, -6.02], [-2.007, 1.419, -6.02], [-12.04, 0.0, -6.02], [-8.027, 0.0, -6.02], [-4.013, 0.0, -6.02], [0.0, 0.0, -6.02], [-12.04, 4.257, -4.013], [-8.027, 4.257, -4.013], [-4.013, 4.257, -4.013], [0.0, 4.257, -4.013], [-10.033, 2.838, -4.013], [-6.02, 2.838, -4.013], [-2.007, 2.838, -4.013], [-14.047, 2.838, -4.013], [-10.033, 1.419, -2.007], [-6.02, 1.419, -2.007], [-2.007, 1.419, -2.007], [-14.047, 1.419, -2.007], [-8.027, 0.0, -2.007], [-4.013, 0.0, -2.007], [0.0, 0.0, -2.007], [-12.04, 0.0, -2.007], [-8.027, 4.257, 0.0], [-4.013, 4.257, 0.0], [0.0, 4.257, 0.0], [-12.04, 4.257, 0.0], [-6.02, 2.838, 0.0], [-2.007, 2.838, 0.0], [-14.047, 2.838, 0.0], [-10.033, 2.838, 0.0], [-6.02, 1.419, 2.007], [-2.007, 1.419, 2.007], [-14.047, 1.419, 2.007], [-10.033, 1.419, 2.007], [-4.013, 0.0, 2.007], [0.0, 0.0, 2.007], [-12.04, 0.0, 2.007], [-8.027, 0.0, 2.007], [-4.013, 4.257, 4.013], [0.0, 4.257, 4.013], [-12.04, 4.257, 4.013], [-8.027, 4.257, 4.013], [-2.007, 2.838, 4.013], [-14.047, 2.838, 4.013], [-10.033, 2.838, 4.013], [-6.02, 2.838, 4.013], [-2.007, 1.419, 6.02], [-14.047, 1.419, 6.02], [-10.033, 1.419, 6.02], [-6.02, 1.419, 6.02], [0.0, 0.0, 6.02], [-12.04, 0.0, 6.02], [-8.027, 0.0, 6.02], [-4.013, 0.0, 6.02], [-12.019, 4.229, 8.01], [0.0, 4.22, 8.001], [-10.031, 2.831, 8.018], [-1.996, 2.837, 8.026], [-14.027, 2.822, 8.029], [-8.011, 4.251, 8.028], [-5.999, 2.856, 8.039], [-3.996, 4.284, 8.055], [-14.016, 1.208, 9.89], [-8.022, 0.096, 9.957], [-3.966, 0.144, 10.0], [-12.002, 5.551, 10.065], [-1.923, 1.448, 10.048], [-10.057, 1.375, 9.989], [0.008, 5.606, 10.006], [-6.009, 1.478, 10.076], [-6.023, 3.13, 11.917], [-8.086, 4.411, 11.941], [-14.062, 2.425, 11.945], [-3.961, 4.424, 11.965], [-12.131, 3.909, 11.974], [-15.818, 4.104, 11.972], [-2.014, 2.933, 12.033], [-9.905, 2.764, 11.992], [-13.139, 4.869, 14.013], [-2.445, 1.99, 14.0], [-7.808, 4.84, 14.04], [-14.941, 4.854, 13.984], [-9.578, 2.002, 14.014], [-13.151, 2.013, 14.066], [-4.203, 4.836, 14.067], [-14.923, 2.012, 14.058], [-5.135, 3.361, 14.124], [-6.87, 3.362, 14.113], [-10.5, 0.572, 14.129], [-15.849, 0.6, 14.135], [-12.235, 0.598, 14.125], [-5.143, 0.591, 14.112], [-1.528, 0.575, 14.15], [-6.867, 0.588, 14.112], [-7.789, 1.972, 14.163], [-4.213, 1.972, 14.152], [-9.588, 4.85, 14.173], [-2.434, 4.844, 14.208], [-10.48, 3.445, 14.252], [-1.548, 3.425, 14.246], [-15.836, 3.428, 14.274], [-12.238, 3.452, 14.21], [-14.047, 3.444, 15.703], [-14.058, 0.61, 15.716], [-6.026, 4.822, 15.718], [-8.703, 3.417, 15.741], [-3.346, 3.398, 15.754], [-8.697, 0.569, 15.717], [-3.355, 0.574, 15.739], [-11.363, 2.001, 15.758], [-0.71, 1.99, 15.779], [-0.659, 4.861, 15.778], [-11.403, 4.865, 15.783], [-6.022, 1.981, 15.786], [-14.993, 2.009, 17.323], [-4.292, 4.832, 17.327], [-9.642, 1.997, 17.326], [-14.987, 4.85, 17.327], [-6.968, 3.413, 17.33], [-1.624, 3.423, 17.346], [-6.967, 0.565, 17.333], [-9.645, 4.836, 17.338], [-12.325, 0.596, 17.342], [-12.319, 3.424, 17.342], [-4.288, 1.993, 17.349], [-1.622, 0.583, 17.354], [-6.034, 1.993, 17.965], [-6.027, 4.829, 17.933], [-8.708, 3.418, 17.95], [-11.377, 2.005, 17.954], [-8.704, 0.574, 17.945], [-11.39, 4.844, 17.966], [-14.06, 3.424, 17.934], [-0.684, 2.006, 17.966], [-14.061, 0.597, 17.934], [-0.673, 4.84, 17.971], [-3.36, 3.418, 17.958], [-3.362, 0.57, 17.954], [-4.297, 1.995, 19.56], [-4.301, 4.836, 19.558], [-6.967, 3.416, 19.552], [-9.643, 1.999, 19.551], [-6.968, 0.574, 19.547], [-9.649, 4.835, 19.553], [-12.318, 3.422, 19.552], [-14.999, 2.002, 19.554], [-12.321, 0.583, 19.557], [-14.993, 4.84, 19.547], [-1.618, 3.418, 19.564], [-1.614, 0.58, 19.563], [-5.19, 3.416, 21.202], [-5.192, 0.579, 21.199], [-7.866, 4.835, 21.185], [-10.542, 3.416, 21.2], [-7.866, 1.996, 21.188], [-10.542, 0.579, 21.195], [-13.218, 4.838, 21.196], [-15.89, 3.42, 21.195], [-13.219, 2.0, 21.19], [-15.892, 0.58, 21.196], [-2.516, 4.837, 21.196], [-2.516, 2.0, 21.2], [-6.103, 1.996, 21.187], [-6.103, 4.835, 21.184], [-8.78, 3.418, 21.184], [-11.455, 1.999, 21.18], [-8.779, 0.576, 21.185], [-11.455, 4.836, 21.184], [-14.132, 3.418, 21.185], [-0.751, 1.999, 21.19], [-14.133, 0.582, 21.187], [-0.752, 4.837, 21.191], [-3.429, 3.416, 21.187], [-3.429, 0.579, 21.189], [-4.29, 1.997, 22.846], [-4.283, 4.834, 22.847], [-6.966, 3.416, 22.84], [-9.629, 1.997, 22.841], [-6.962, 0.576, 22.843], [-9.646, 4.835, 22.845], [-12.32, 3.416, 22.842], [-14.994, 2.0, 22.844], [-12.313, 0.58, 22.844], [-14.985, 4.836, 22.842], [-1.607, 3.418, 22.847], [-1.618, 0.578, 22.845], [-6.016, 1.996, 24.418], [-6.016, 4.833, 24.419], [-8.693, 3.417, 24.418], [-11.367, 1.998, 24.417], [-8.692, 0.576, 24.421], [-11.367, 4.836, 24.414], [-14.045, 3.418, 24.42], [-0.667, 1.998, 24.42], [-14.043, 0.581, 24.421], [-0.666, 4.838, 24.422], [-3.341, 3.418, 24.423], [-3.342, 0.578, 24.422], [-4.291, 1.998, 25.06], [-4.29, 4.834, 25.058], [-6.967, 3.415, 25.055], [-9.64, 1.994, 25.055], [-6.966, 0.577, 25.056], [-9.642, 4.835, 25.059], [-12.317, 3.416, 25.056], [-14.994, 1.999, 25.059], [-12.318, 0.579, 25.054], [-14.991, 4.838, 25.056], [-1.612, 3.417, 25.057], [-1.615, 0.579, 25.058], [-6.02, 1.995, 26.634], [-6.031, 4.829, 26.635], [-8.693, 3.415, 26.633], [-11.38, 1.998, 26.632], [-8.696, 0.574, 26.63], [-11.379, 4.834, 26.638], [-14.045, 3.419, 26.63], [-0.678, 2.0, 26.636], [-14.047, 0.582, 26.631], [-0.676, 4.837, 26.637], [-3.344, 3.417, 26.637], [-3.344, 0.578, 26.635], [-5.114, 3.413, 28.278], [-5.114, 0.575, 28.273], [-7.791, 4.831, 28.283], [-10.47, 3.416, 28.272], [-7.789, 1.993, 28.285], [-10.468, 0.578, 28.272], [-13.145, 4.837, 28.285], [-15.82, 3.417, 28.275], [-13.146, 2.001, 28.285], [-15.82, 0.582, 28.278], [-2.44, 4.835, 28.287], [-2.439, 1.995, 28.286], [-4.201, 1.994, 28.286], [-4.204, 4.833, 28.286], [-6.88, 3.412, 28.289], [-9.558, 1.997, 28.28], [-6.879, 0.573, 28.288], [-9.561, 4.833, 28.282], [-12.237, 3.418, 28.292], [-14.909, 2.0, 28.286], [-12.234, 0.58, 28.289], [-14.912, 4.837, 28.284], [-1.53, 3.415, 28.29], [-1.53, 0.579, 28.293], [-6.012, 1.99, 29.911], [-6.004, 4.827, 29.918], [-8.699, 3.413, 29.904], [-11.365, 1.998, 29.91], [-8.699, 0.571, 29.903], [-11.369, 4.837, 29.916], [-14.048, 3.421, 29.919], [-0.66, 1.998, 29.924], [-14.044, 0.582, 29.916], [-0.658, 4.836, 29.918], [-3.336, 3.415, 29.922], [-3.348, 0.573, 29.924], [-4.274, 1.999, 31.516], [-4.276, 4.832, 31.527], [-6.952, 3.407, 31.506], [-9.627, 1.99, 31.494], [-6.949, 0.568, 31.505], [-9.628, 4.83, 31.503], [-12.306, 3.42, 31.514], [-14.984, 2.008, 31.521], [-12.305, 0.585, 31.515], [-14.98, 4.848, 31.516], [-1.6, 3.427, 31.511], [-1.602, 0.586, 31.516], [-6.014, 1.99, 32.132], [-6.021, 4.826, 32.134], [-8.696, 3.403, 32.127], [-11.37, 2.0, 32.128], [-8.693, 0.573, 32.13], [-11.371, 4.838, 32.126], [-14.043, 3.429, 32.134], [-0.671, 2.007, 32.138], [-14.043, 0.589, 32.135], [-0.666, 4.841, 32.137], [-3.335, 3.411, 32.149], [-3.347, 0.574, 32.142]]}}], "notes_on_the_results": {"notes": ["the chemical potentials given are in the middle of the range that the two crystals allow; the search could add or remove atoms at those, as if from a reservoir, and the interface energy includes what that gained; had the two crystals been their only source, with pure elements left over, the same cells would give about 2.2 J/m², or less if those elements reacted in turn", "at hole barriers under 0.02 eV the Fermi level is inside r²SCAN's own valence band, whose holes may hold the barrier up"]}, "run_times": ["structure search with the learned potential PET-MAD, 2 runs (264 to 350 atoms): 1,230 to 1,701 s each on 16 vCPUs (AMD EPYC, Intel Xeon).", "r²SCAN relaxation in our DFT code, 2 runs (264 to 350 atoms): 219 to 632 s each on 60 vCPUs (AMD EPYC).", "r²SCAN single point in our DFT code (264 atoms): 395 s on 60 vCPUs (AMD EPYC).", "r²SCAN single point in our DFT code (350 atoms): 525 s on 60 vCPUs (AMD EPYC)."]}